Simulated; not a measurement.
{"formula": "PF5", "space_group": "P6_3/mmc", "property": "orbital make-up of the electronic states", "method": {"name": "r²SCAN+rVV10, with Löwdin's projections of the states", "program": "our DFT code", "known_error": "In our tests on 61 crystals, our DFT code and VASP agreed within 0.05 eV on a centre and 1 point on a share nine times in ten, but another choice of orbitals often changes a share by 10 to 60% of itself, and typically moves a centre by 0.1 eV, or by 0.3 for an early metal's d and 0.7 for a metal's p."}, "notes": ["Our DFT code projects the states on free atoms' orbitals, made orthogonal by Löwdin's method, and our own script averages over energy, so counts and shares are approximate.", "A shell's centre is the mean energy of the middle 80% of its filled states, over all its element's atoms, and its marks are the means around their 10% and 90% points. Its count includes its share of the bonds, so a formally empty shell has one too.", "What a shell has below the lowest energy that is counted, as in the 2s bands of N, O and F, is left out, so its count can be short.", "Energies are from the valence-band top, and states are counted down to −12 eV. A shell may have gaps between its marks, so its centre is a mean and needn't be a level. Weight in a distant band can pull a mark far out, and the centre too.", "The shares of the highest filled and the lowest empty state are means over any states that are degenerate with them. Those within 0.3 eV can differ, since a flatter band nearby can outweigh that state.", "The remaining notes are on the crystal's structure and ground state.", "In a crystal of molecules, the gap in r²SCAN+rVV10 was typically 35 to 45% narrower than by G₀W₀ in our tests."], "caution": "Some of these results are doubtful; see the notes after them.", "structure": {"cell": {"a": 5.397, "c": 5.934}, "sites": [["P", "2c", "1/3", "2/3", 0.25], ["F", "4f", "1/3", "2/3", 0.5186], ["F", "6h", 0.169, 0.338, 0.25]], "relaxed_in": "r²SCAN+rVV10", "starting_structure": "a calculated one from the Materials Project"}, "values": {"filled_shells": {"P 3p": {"electrons_per_atom": 0.8, "centre_eV": -5.14, "lower_mark_eV": -5.6, "upper_mark_eV": -3.6}, "F 2p": {"electrons_per_atom": 5.5, "centre_eV": -2.46, "lower_mark_eV": -5.7, "upper_mark_eV": -0.3}}, "shares_within_0.3_eV_of_the_valence_band_top_percent": {"F 2p": 100}, "shares_within_0.3_eV_of_the_conduction_band_bottom_percent": {"F 2p": 20, "P 3p": 2, "the rest": 78}, "shares_of_the_highest_filled_state_percent": {"F 2p": 100}, "shares_of_the_lowest_empty_state_percent": {"F 2p": 20, "the rest": 80}}, "ground_state": {"method": "r²SCAN+rVV10", "program": "our DFT code", "energy_above_hull_meV_per_atom": 0, "magnetic_order": "none"}, "notes_on_the_results": {"notes": ["The rest of the states lies in shells that aren't named, such as most elements' outer s, or in no orbital, as between the atoms. At the conduction-band bottom it is so large that the named shells are a poor description.", "The remaining notes are on the crystal's structure and ground state.", "Learned potentials relaxed some other structures of this formula and put them higher, and DFT didn't calculate them, so one may still be lower."]}, "run_times": {"this_property": ["Our DFT code, r²SCAN+rVV10 single point with density of states (12 atoms, 180 k-points, 1,440-point k-mesh for the density of states): 8 s on 16 vCPUs (AMD EPYC)."]}}